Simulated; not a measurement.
{"formula": "Na3CeV2Se6", "space_group": "C2/m", "property": "plasma frequency and Fermi velocity", "method": {"name": "r²SCAN", "program": "The DFT code and BoltzTraP2 26.3.1", "known_error": "In our tests on 28 metals, its plasma frequencies missed the measured ones by 13% in the median and were mostly too high, most of all in the magnets Fe and FeSn, at 1.7 and 2.6 times the measured."}, "notes": ["BoltzTraP2 interpolated the bands from 582 irreducible k-points. The sums over the Fermi surface are at 300 K, without spin–orbit coupling. The plasma frequency is Drude's, unscreened. All electrons are taken to have one mean free path λ, which isn't calculated. Correlations that make electrons heavier are left out.", "These are the figures of the magnetic order that is given, and can change much with that order.", "Where Ce's 4f states lie at the Fermi level, their correlation can make the real velocity and plasma frequency far lower.", "The remaining notes are on the crystal's structure and ground state.", "r²SCAN leaves the 4f electron of trivalent Ce at the Fermi level, which can make an insulator a metal. A partly filled 4f shell has several states in r²SCAN, and a calculation can end in one that is up to 0.1 eV per atom above the lowest.", "Without a U, r²SCAN can turn an insulating sulfide or selenide with moments into a metal, as r²SCAN did GaV₄S₈ in our tests, though most such metals had no gap in HSE06 either.", "r²SCAN can give a metal moments that are too large, or that the real one lacks, and can choose the wrong order."], "caution": "The crystal's structure or ground state is in some doubt; see the notes after the results.", "values": {"plasma_frequency_eV": 0.38, "rms_fermi_velocity_1e5_m_per_s": 0.57, "resistivity_times_mean_free_path_1e-16_ohm_m2": 216, "lowest_plasma_frequency_eV": 0.27, "highest_plasma_frequency_eV": 0.47, "resistivity_times_mean_free_path_along_best_axis_1e-16_ohm_m2": 141, "resistivity_times_mean_free_path_along_worst_axis_1e-16_ohm_m2": 386, "spin_polarisation_of_current_percent": 100}, "structure": {"cell": {"a": 6.776, "b": 11.731, "c": 7.274, "beta": 108.31}, "sites": [["Na", "2a", 0, 0, 0], ["Na", "4g", 0, 0.3396, 0], ["Ce", "2d", 0, 0.5, 0.5], ["V", "4h", 0, 0.1674, 0.5], ["Se", "4i", 0.2128, 0, 0.7158], ["Se", "8j", 0.2469, 0.1793, 0.2827]], "relaxed_in": "r²SCAN", "starting_structure": "a calculated one from the Alexandria database"}, "ground_state": {"method": "r²SCAN", "program": "dft", "energy_above_hull_meV_per_atom": 20, "magnetic_order": "ferromagnetic", "kind_of_order_is_decided_in_this_method": false}, "notes_on_the_results": {"notes": ["The plasma frequency is 0.47 eV along c, 0.36 along b and 0.27 normal to the bc plane, with a root mean square of 0.38.", "The resistivity times λ is 141 × 10⁻¹⁶ Ω m² along c, 236 along b and 386 normal to the bc plane, with a harmonic mean of 216.", "The mean plasma frequency is 0.38 eV for the majority spin and 0.00 eV for the minority spin, which add in squares. In these sums the two spins have 0.38 and 0.00 states per eV and atom. With one relaxation time, the current's spin polarisation is 100%, in favour of the majority spin.", "The remaining notes are on the crystal's structure and ground state.", "The magnetic order is undecided, since the lowest states are too close to rank with confidence."]}, "run_times": {"this_property": ["r²SCAN single point with band energies, 5 runs (12 atoms, 384 k-points, spin-polarised): from 48 s (bands at 222 k-points) to 1.9 min (bands at 320 k-points) on 16 vCPUs, summing to 7.2 min.", "BoltzTraP2, band interpolation and Boltzmann transport, 3 runs (12 atoms, 7 bands): from 2 s (84 irreducible k-points) to 4 s (582 irreducible k-points) on 4 vCPUs (Intel Xeon), summing to 9 s.", "Together these used 1.9 vCPU-hours."]}}